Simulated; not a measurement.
{"formula": "V3S", "space_group": "I-42m", "property": "surface energy and work function", "of": {"face": "(1 0 1)", "terminations": ["2 S, with V at 0.16 Å beneath it as cut", "V, with V at 0.42 Å and V at 0.53 Å beneath it as cut"]}, "method": {"name": "r²SCAN on a slab", "program": "dft", "known_error": "In our r²SCAN tests, work functions were 0.2 eV too low on average and up to 0.7 (37 faces of 16 crystals), and five elements' mean surface energies within 21% of measurement; compounds' are untested."}, "notes": ["The surface stress is rough: in our test on one face of a metal, it went from 0.8 to 1.9 N/m with the mesh and the thickness.", "The cut breaks 42.8 V–V (2.62 to 3.07 Å) and 28.6 V–S (2.32 to 2.40 Å) bonds per nm², for the two new faces together.", "The slab's two sides differ, so its energy and stress are their means, and any pair of numbers is in the order of the terminations.", "The slab is bare and stoichiometric. A learned potential (PET-OMat) chose its cut and starting positions, from which r²SCAN relaxed it, with its middle held. A reconstruction may have been missed, and no other thickness was tried.", "The remaining notes are on the crystal's structure and ground state.", "A real form can lie above another if it is made at high pressure or temperature. DFT can also misrank two forms, as r²SCAN puts rutile above anatase, and hcp Co above bcc."], "structure": {"cell": {"a": 9.399, "c": 4.523}, "sites": [["V", "8f", 0.3578, 0, 0], ["V", "8i", 0.0914, 0.0914, 0.2381], ["V", "8i", 0.2001, 0.2001, 0.7403], ["S", "8g", 0.2882, 0, 0.5]], "relaxed_in": "r²SCAN", "starting_structure": "a measured one from the Crystallography Open Database", "slab": {"atoms": 48, "thickness_A": 12.2, "surface_cell": {"a": 7.02, "b": 7.02, "gamma": 84.0}}}, "values": {"mean_surface_energy_J_per_m2": 2.06, "work_function_eV": [4.02, 3.62], "mean_tensile_surface_stress_averaged_over_directions_N_per_m": 3.1, "outer_atoms_move_out_from_slab_middle_A": [{"S": {"least": -0.19, "greatest": 0.03}}, {"V": -0.06}]}, "ground_state": {"method": "r²SCAN", "program": "dft", "energy_above_hull_meV_per_atom": 43, "magnetic_order": "none"}, "notes_on_the_results": {"notes": ["Relaxing forms new V–V bonds of 1.87 Å in place of severed ones.", "Another cut of this face gives 2.08 J/m², as the mean of its two sides.", "Another cut of this face gives 2.09 J/m².", "The remaining notes are on the crystal's structure and ground state.", "Another structure of this formula, one from the Materials Project in space group P4_2/nbc, lies 12 meV per atom below the crystal."]}, "run_times": {"this_property": ["The learned potential PET-OMat, first guess at the structure, which DFT may not use (16 atoms): 14 s on 4 vCPUs (AMD EPYC).", "The learned potential PET-OMat, screening and relaxations of candidate slabs, 3 runs (at most 112 atoms): from 3.5 min (1 face) to 7.2 min (13 faces) on 16 vCPUs (AMD EPYC), summing to 15 min.", "r²SCAN relaxation in a fixed cell, 5 runs (cell with vacuum): from 83 s (32 atoms, 64 k-points, 6 steps) to 12 min (96 atoms, 16 k-points, 12 steps) on 16 vCPUs (AMD EPYC), summing to 33 min.", "r²SCAN single point, 10 runs: from 56 s (16 atoms, 1,024 k-points) to 4.3 min (96 atoms, 36 k-points, cell with vacuum) on 16 vCPUs (AMD EPYC), summing to 20 min.", "Together these used 18 vCPU-hours.", "These runs were for 5 cuts of its faces together."]}}